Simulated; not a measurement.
{"formula": "CrCl3", "space_group": "C2/m", "property": "dielectric response", "method": {"name": "r²SCAN+U+rVV10 (U = 1 eV on Cr) finite displacements for the vibrations and the Born charges, by forces and Berry phases, and HSE06 perturbation theory for the electronic permittivity, at 0 K, in its magnetic order", "program": "dft", "known_error": "In our tests of this method on magnetic insulators in which HSE06 gave a value, most of them with a U, the electronic permittivity was typically 5% from the measured one (12 crystals, whose mean errors reached 10%), and the static one typically 7% (15, many measured at room temperature, whose mean errors reached 21%), but no tested crystal was made of layers or chains."}, "notes": ["Perturbation theory here doesn't take r²SCAN with spin, so the electronic permittivity is HSE06's, on the same structure.", "The indices and the reflectance, at normal incidence, hold well below the gap and above the vibrations, and the polarisability is by Clausius and Mossotti's relation. A single permittivity is a mean over directions, and the single index and the reflectance follow from the mean electronic permittivity. The principal indices are listed lowest first, and the birefringence is their spread.", "Tensors have x along a and y in the plane of a and b, and a Born tensor is that of the atom at its site's listed position, with a row for each direction of the field. An element's sites are numbered in the structure's order.", "The listed frequencies are harmonic, at Γ and transverse, with each degenerate set given once. Stability away from Γ wasn't calculated.", "The remaining notes are on the crystal's structure and ground state.", "In our tests on five chlorides and bromides, the gap in r²SCAN with a U was up to 1.5 eV too narrow.", "r²SCAN+U+rVV10 can choose the wrong magnetic order, or give one to a crystal that really has none."], "caution": "The crystal's structure or ground state is in some doubt; see the notes after the results.", "values": {"static_permittivity": 4.98, "electronic_permittivity": 3.7, "ionic_permittivity": 1.28, "refractive_index": 1.92, "principal_refractive_indices": [1.764, 1.999, 1.999], "birefringence": 0.235, "reflectance_below_the_gap": 0.1, "electronic_polarisability_Å3_per_formula_unit": 10.1, "static_permittivity_tensor": [[5.77, 0, -0.02], [0, 5.76, 0], [-0.02, 0, 3.39]], "electronic_permittivity_tensor": [[4.0, 0, -0.01], [0, 4.0, 0], [-0.01, 0, 3.11]], "born_charges_e": [{"site": "Cr", "mean": 2.55, "tensor": [[3.08, 0, -0.01], [0, 3.07, 0], [-0.01, 0, 1.5]]}, {"site": "Cl1", "mean": -0.85, "tensor": [[-0.44, 0, -0.35], [0, -1.62, 0], [-0.28, 0, -0.51]]}, {"site": "Cl2", "mean": -0.85, "tensor": [[-1.32, -0.5, 0.18], [-0.5, -0.73, -0.3], [0.15, -0.25, -0.5]]}], "infrared_active_frequencies_cm-1": [124, 171, 174, 256, 256, 298, 315, 316, 378], "permittivity_that_each_adds": [0.0, 0.01, 0.01, 0.06, 0.06, 0.01, 0.53, 0.51, 0.09], "other_optical_frequencies_cm-1": [116, 118, 164, 166, 211, 211, 245, 247, 297, 298, 342, 343], "highest_polar_longitudinal_frequency_cm-1": 395}, "measured": ["Measured: refractive index 2 (at 589 nm, only one index listed)."], "structure": {"cell": {"a": 5.976, "b": 10.345, "c": 6.086, "beta": 108.55}, "sites": [["Cr", "4g", 0, 0.1666, 0], ["Cl", "4i", 0.2211, 0, 0.2331], ["Cl", "8j", 0.251, 0.3236, 0.2307]], "relaxed_in": "r²SCAN+U+rVV10 (U = 1 eV on Cr)", "starting_structure": "a calculated one from the Materials Project"}, "ground_state": {"method": "r²SCAN+U+rVV10", "program": "dft", "energy_above_hull_meV_per_atom": 0, "magnetic_order": "ferromagnetic", "kind_of_order_is_decided_in_this_method": false}, "notes_on_the_results": {"notes": ["Light that passes straight through the layers has indices of 1.999 and 1.999, which differ by 0.000.", "For a field straight across the layers the static permittivity is 3.39. Of the 1.28 that the ions add to the mean permittivity, 0.53 comes from the vibration at 315 cm⁻¹ (kinetic energy 59% Cr and 41% Cl) and 0.51 from that at 316 cm⁻¹ (57% Cr and 43% Cl). The polar vibrations' mean frequency, weighted by what each adds and taken over inverse squares, is 311 cm⁻¹. That leaves out those under 256 cm⁻¹, which together add only 0.02.", "The lowest optical vibration's kinetic energy is 100% Cl, and the highest one's 63% Cr and 37% Cl.", "The structure's symmetry forbids piezoelectricity.", "For comparison, the crystal was relaxed again and calculated wholly in PBEsol, with a U of 2.8 eV on Cr, without dispersion forces. Its volume there is 7.4% larger. Its gap on the k-mesh is then 2.20 eV. That gives a mean electronic permittivity of 3.89 and a static one of 4.89, with the lowest vibration at 105 cm⁻¹. That relaxation, and any run in PBEsol with phonons or Berry phases, count in this record's times, but not in its values.", "The remaining notes are on the crystal's structure and ground state.", "The magnetic order is undecided, since the lowest states are too close to rank with confidence.", "The gap depends on the order: in r²SCAN+U+rVV10 and on the same k-points, another state, with opposed spins and no net moment, has a gap that is 0.20 eV wider."]}, "run_times": {"this_property": ["r²SCAN+U+rVV10 finite-difference Γ-point phonons with their ground state (8 atoms, 84 k-points, spin-polarised): 67 s on 16 vCPUs (AMD EPYC).", "r²SCAN+U+rVV10 single point with Berry-phase polarisation, 5 runs (8 atoms, 5×5×5 k-mesh, spin-polarised): 10 to 22 s each on 4 vCPUs (AMD EPYC), summing to 75 s.", "r²SCAN+U+rVV10 single point with Berry-phase polarisation, 10 runs (8 atoms, 5×5×5 k-mesh, spin-polarised): 7 to 12 s each on 16 vCPUs (AMD EPYC), summing to 1.8 min.", "HSE06 single point (8 atoms, 3×3×3 k-mesh, spin-polarised): 13 s on 16 vCPUs (AMD EPYC).", "HSE06 DFPT permittivity and Born charges with their ground state (8 atoms, 3×3×3 k-mesh, further k-points of its own for the field's response, spin-polarised): 2.2 min on 16 vCPUs (AMD EPYC).", "PBEsol+U single point (8 atoms, 60 k-points, spin-polarised): 9 s on 4 vCPUs (AMD EPYC).", "PBEsol+U relaxation, 2 runs (8 atoms, 60 k-points, spin-polarised): 11 s (2 steps) and 17 s (8 steps) on 4 vCPUs (AMD EPYC).", "PBEsol+U relaxation (8 atoms, 192 k-points, spin-polarised, 2 steps): 10 s on 16 vCPUs (AMD EPYC).", "PBEsol+U single point with band energies, 2 runs (8 atoms, 192 k-points, spin-polarised): 11 s (bands at 119 k-points) and 16 s (bands at 75 k-points) on 16 vCPUs (AMD EPYC).", "PBEsol+U single point with band energies (8 atoms, 192 k-points, bands at 17 k-points, spin-polarised): 17 s on 4 vCPUs (AMD EPYC).", "PBEsol+U DFPT Γ-point phonons, permittivity and Born charges with their ground state (8 atoms, 84 k-points, further k-points of its own for the field's response, spin-polarised): 45 s on 16 vCPUs (AMD EPYC).", "Together these used 1.9 vCPU-hours."]}}